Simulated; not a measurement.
{"formula": "K2S", "space_group": "Fm-3m", "property": "the gap in a hybrid whose exact exchange follows the crystal's screening at every distance", "method": {"name": "a range-separated dielectric-dependent hybrid, starting from the crystal as relaxed in r²SCAN+rVV10", "program": "dft", "run_in": "DD-RSH-CAM", "in_general": "DD-RSH-CAM (Chen et al., 2018, Phys. Rev. Materials 2, 073803) has full exact exchange at short range, and at long range a share 1/ε∞, by r²SCAN. Elements beyond Ni bring spin–orbit coupling, except beside some lanthanides. Zero-point motion is omitted. On 37 semiconductors without O or Cu, at measured cells, its mean error was 0.16 eV, and plain HSE06's 0.22. Many oxides' gaps are 0.5 to 1 eV too wide. The DFT code gives the permittivity, the screening and the levels. Our own scripts fit the range, and find the band edges, taking levels between the k-mesh's points from a like hybrid of shorter range."}, "notes": ["The share at long range is the inverse of the electronic permittivity, which by perturbation theory in r²SCAN is 2.92."], "structure": {"cell": {"a": 7.358}, "sites": [["K", "8c", 0.25, 0.25, 0.25], ["S", "4a", 0, 0, 0]], "relaxed_in": "r²SCAN+rVV10", "starting_structure": "a measured one from the Crystallography Open Database"}, "values": {"band_gap_by_DD-RSH-CAM_in_eV": 4.9, "excess_of_the_least_direct_gap_over_the_band_gap_by_DD-RSH-CAM_in_eV": 0.2, "electronic_permittivity_by_r²SCAN": 2.92, "inverse_range_of_the_screening_in_Å⁻¹": 1.16}, "notes_on_the_results": {"notes": ["The DFT code calculated the crystal as relaxed in r²SCAN+rVV10, with no atom moved, and made its orbitals self-consistent in the dielectric-dependent hybrid DD-RSH-CAM. Here its share of exact exchange falls from 100% at short range to 34.3% at long range, and the rest is PBE's. The share is half way down when two electrons are 0.41 Å apart.", "The inverse range, μ = 1.16 Å⁻¹, is fitted to the screening, as calculated at 410 wavevectors in the random-phase approximation on r²SCAN's bands.", "Band gap in DD-RSH-CAM, without spin–orbit coupling: 4.90 eV, indirect, from X to Γ. The least direct gap is 5.10 eV, at Γ."]}, "run_times": {"this_calculation": ["r²SCAN DFPT permittivity and Born charges with their ground state (3 atoms, 5×5×5 k-mesh, 6×6×6 k-mesh for the field's response in a reduced basis): 17 s on 4 vCPUs (AMD EPYC).", "RPA@r²SCAN dielectric matrix at one q-point with its ground state (3 atoms, 2×2×2 k-mesh, 894 empty bands, 150 eV screening cutoff): 11 s on 4 vCPUs (Intel Xeon).", "DD-RSH-CAM single point (3 atoms, 5×5×5 k-mesh): 5 s on 16 vCPUs (AMD EPYC).", "DD-RSH-CAM's screened stand-in single point with band energies (3 atoms, 5×5×5 k-mesh, bands at 3 k-points): 12 s on 16 vCPUs (AMD EPYC).", "Together these used 6.4 vCPU-minutes."]}}